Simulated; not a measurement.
{"formula": "Ca3SiO", "space_group": "Imma", "property": "barrier to an ion's migration", "of": {"ion": "Ca", "charge": 2, "mechanism": "interstitial", "path": "the easiest that leads in all three directions"}, "method": {"name": "r²SCAN in a supercell, on paths from nudged elastic bands in the learned potential PET-MAD", "program": "The DFT code, with UPET 0.3.1 and ASE 3.30 for the paths", "known_error": "For insulators' own interstitials we have compared only four barriers with measurements, and plain r²SCAN was 0.2 to 0.4 eV too low for F in three fluorites, and 0.06 for Ag in AgBr."}, "notes": ["The barrier is the least energy, above the lowest form of one isolated interstitial, at which the hops that were found join into one network in three directions. The energy to make the interstitial, its binding to other defects, and zero-point motion are left out.", "The supercell has 80 atoms and repeats every 13.3 Å, with the crystal's lattice held. The interstitial is made by adding Ca²⁺, against a uniform background charge, so no polaron goes with it.", "The potential's own values, the hops' lengths and the size corrections come from structures that the learned potential PET-MAD relaxed and DFT didn't. The potential was trained on r²SCAN, and has no notion of charge.", "Each energy has its own size correction, for the strain between the defect and its periodic copies, which the potential finds in a cell of 320 atoms.", "The limiting hop is that of DFT's path, and needn't be the one that sets the potential's own barrier.", "An element's sites are numbered in the order in which the structure lists them.", "Fixed settings of the search for hops, unless a run says otherwise: BFGS relaxes the defect's forms to 0.015 eV/Å or for 150 steps, whichever comes first. A band starts with 5 to 9 images between its ends, and has springs of 1 eV/Å² and the improved tangent. FIRE moves it to 0.3 eV/Å or for 25 steps, and then, with its top image climbing and looser limits for the others, to 0.04 eV/Å or for 80 steps. A band that passes a resting place is split there. A top image that hasn't settled is then moved on its own, by BFGS. A hop is given up if its ends relax to other places, if over 0.12 eV/Å is left on its top image, or if an atom jumps over 2.2 Å between images. In a larger cell BFGS relaxes each form and saddle to 0.01 eV/Å or for 110 steps, with a saddle kept from moving along its band. Any band still running 120 minutes into the search is stopped, and so is any relaxation at 180 minutes.", "Fixed settings of DFT's correction of a hop: it takes up to 10 quasi-Newton steps, which start from the potential's force constants and move no atom over 0.2 Å. They end once the next is predicted to change the energy by under 0.02 eV, or 0.06 after the last that is allowed, and that change is added. A saddle whose first forces reach 0.15 eV/Å (rms) is also tested by a step off it, if any step is left.", "The remaining notes are on the crystal's structure and ground state.", "A measured crystal that otherwise matches it is reported with a distortion to a lower symmetry, which the calculated one lacks."], "caution": "Some of these results are doubtful; see the notes after them.", "values": {"barrier_in_all_three_directions_eV": 0.3, "hops_calculated_in_DFT": [{"between": "form B and form B", "atoms_move_by_Å": [1.62, 1.29, 1.1], "saddle_above_the_lowest_form_eV": 0.26}, {"between": "form B and form C", "only_turns_in_place": true, "atoms_move_by_Å": [1.86, 1.53], "saddle_above_the_lowest_form_eV": 0.29}, {"between": "form A and form C", "atoms_move_by_Å": [1.52, 1.45, 1.12], "saddle_above_the_lowest_form_eV": 0.3}, {"between": "form A and form C", "atoms_move_by_Å": [1.52, 1.45, 1.12], "saddle_above_the_lowest_form_eV": 0.3}], "energy_above_the_lowest_form_eV": {"form B": 0.0, "form A": 0.02, "form C": 0.04}, "neighbours_of_the_ion_that_moves_farthest": {"at_the_limiting_saddle": "1 O at 2.33 Å and 2 Si at 2.73 Å", "nearest_other_atom_there": "Ca at 2.71 Å", "nearest_O_there_had_they_not_moved": "2.56 Å"}, "size_correction_in_the_barrier_eV": 0.0, "by_the_learned_potential_alone": {"barrier_in_all_three_directions_eV": 0.29, "energies_along_the_limiting_hop_without_size_correction_eV": [0.02, 0.09, 0.21, 0.27, 0.24, 0.13, 0.06], "limiting_hop_bows_by_Å": 0.0}}, "structure": {"cell": {"a": 6.636, "b": 9.387, "c": 6.659}, "sites": [["Ca", "4e", 0, 0.25, 0.0361], ["Ca", "8g", 0.25, 0.5184, 0.25], ["Si", "4e", 0, 0.25, 0.501], ["O", "4a", 0, 0, 0]], "relaxed_in": "r²SCAN", "starting_structure": "a calculated one from the Materials Project"}, "ground_state": {"method": "r²SCAN", "program": "dft", "energy_above_hull_meV_per_atom": 0, "magnetic_order": "none"}, "notes_on_the_results": {"notes": ["In PET-MAD the perfect supercell is slightly unstable: relaxed from small random shifts, its atoms end up to 0.18 Å from their sites, and its energy falls by 1.1 meV per atom, or 0.09 eV in all. The hops are those of the distorted supercell, with one of each kind standing for the rest.", "As the potential relaxes it, without DFT, the interstitial can rest in several forms. Form A is a pair of Ca atoms 2.57 Å apart, in place of one on a site of Ca1. Form B, which is 0.02 eV higher, is a pair of Ca atoms 2.39 Å apart, in place of one on a site of Ca2. Form C, which is 0.05 eV higher, is a pair of Ca atoms 2.57 Å apart, in place of one on a site of Ca2.", "For the lowest interstitial and 1 of the other forms, DFT's energy is that of a structure which the potential relaxed and DFT didn't, since DFT's forces on it were already small.", "On the potential's interstitial and saddle, r²SCAN found forces of 0.04 eV/Å (rms). Relaxing the saddle in r²SCAN moved atoms by up to 0.04 Å. That took 1 step for the saddle.", "The easiest path, which crosses the crystal along c, takes 0.26 eV, by a calculation that rests partly on structures which only the potential relaxed.", "In the supercell the potential has 0.25 eV for the saddle that limits its own easiest path, and on the same structures, with no atom moved, a second potential, PET-OMat, has 0.26 eV.", "The search follows a limited number of forms and hops, and can miss a lower path. Of 17 candidate hops, 9 were followed to a saddle, and 3 of those proved to be several hops in a row.", "The remaining notes are on the crystal's structure and ground state.", "In r²SCAN, a gap as narrow as this crystal's is often half the real one, or less."]}, "run_times": {"this_property": ["The learned potential PET-MAD, relaxations and nudged elastic bands for an interstitial's hops (81 atoms, at least 9 paths, minima and saddles relaxed again with 321 atoms): 9.8 min on 16 vCPUs (Intel Xeon).", "The learned potential PET-MAD, finite-difference Hessian to precondition DFT's steps, 7 runs (81 atoms): 59 to 83 s each on 4 vCPUs (AMD EPYC), summing to 8.8 min.", "r²SCAN single point, 12 runs (81 atoms, 4 k-points, charged cell): 16 to 23 s each on 16 vCPUs (AMD EPYC), summing to 3.7 min.", "Together these used 4.2 vCPU-hours."]}}